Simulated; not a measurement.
{"what": "the Cl 2p, Si 2p and O 1s XPS lines at a defect", "defect": "a dangling bond on O, backed by one Si", "passivant": "Cl in place of the O", "place": "5.4 Å into the amorphous SiO₂ from interface 1, Si(001) under SiO₂", "stack": "SiO₂ on Si(001) (model 3)", "series": ["XPS lines: one dangling bond's passivants (at H115, a dangling bond on O, backed by one Si) in a stack of SiO₂ on Si(001) (model 3), by the passivant"], "model": "The clean cell has 208 atoms and is 10.9 × 10.9 Å in the plane. It repeats 18 Å of Si and 12 Å of amorphous SiO₂, with no vacuum. In the plane the Si has r²SCAN's lattice constant (a = 5.444 Å). The film is one small, fully bonded network of about 2.2 g/cm³, which stands in for the glass. The channel's atoms with one, two and three bonds to O number 2, 5 and 2 at interface 1, and 2, 5 and 0 at interface 2. The cell is one of 48 networks that were annealed by switching bonds under a model of springs, with six H atoms on chosen sorts of site. The learned potential PET-MAD relaxed the lowest, and r²SCAN chose among eight for a low energy, a clean gap, a small field in the channel and a usual density. The cell was aged until 47 anneals and pushes with PET-MAD proposed nothing that r²SCAN put 0.01 eV lower. r²SCAN then relaxed its atoms and its period. A real interface has many local structures, and this is only one. The disorder of so small a cell leaves a built-in field of about 0.5 V/nm in the film, in HSE06, which shifts its levels with depth.", "method": "XPS binding energies by ΔSCF in VASP 6.6.1, with plane waves to 420 eV and PAW potentials, in the screened hybrid HSE06, the meta-GGA r²SCAN and the GGA PBEsol, each self-consistent. A binding energy is the total energy with one core electron taken from one atom, less the ground state's, with the atoms held. The valence electrons relax about the hole. The hole is spherical and has no spin, and the other core electrons are frozen, so there are no multiplets, spin–orbit splittings, satellites or widths. The structures were relaxed beforehand in our DFT code's HSE06. The runs have the one k-point (¼, ¼, ¼). The electron leaves the cell, and the hole's periodic images are removed by this study's own solution of Komsa and Pasquarello's model, with the layers' calculated optical permittivities. That leaves a lone hole at its nearest interface, with the thick layer on each side going on for ever, and with any layer of under 8.5 Å between them as it is. No layer has free carriers. The defect has the lowest form that a search found near its site, from starts that were built by rule or proposed by learned potentials. It's named as it was built, and its bonds show what it became. Only a few of the added and near atoms have a hole. Most near ones were picked for a bond to an added atom or for the largest change of their potential in our DFT code, so they aren't typical. Each charge has the spin that a search for lower electronic states found in our DFT code, and keeps it with the hole. Of the charges that stayed at the defect, those given are up to three that HSE06 has lowest as the Fermi level crosses the gap of Si, with the one at its top, and the neutral one of a bare O vacancy. None under −4 was tried, and those over +4 only for some impurities and added protons. The defect's own images are removed by that model too, with static permittivities, and its cell is lined up with the clean stack at the far atoms. The PAW files are Cl_GW, H, O and Si_GW. VASP's warning from BRMIX comes once, as a charged cell's run starts from neutral atoms' densities, and is harmless there. Where mixing didn't settle, a run went on by direct minimisation, and any error from FEXCP is that first try's.", "known_errors": "Against measurements, this study's HSE06 values (r²SCAN's at metals) were off on average by 0.32 eV (28.4%) in 55 shifts of atoms at interfaces or defects (with the right sign in 50 of the 51 of 0.3 eV or more), 0.33 eV (12.1%) in 16 shifts between layers (with the right sign in 16 of the 16 of 0.3 eV or more) and 0.42 eV (42% of a typical shift of 1 eV) in 38 lines counted from another element's or from a metal's Fermi level. Our marks are 25% with nine right signs in ten for each of the first two groups, and 0.5 eV for the third. By those, the first misses. Without GeO₂'s values, whose miss led us to change Ge's PAW file, the first group was 0.29 eV (26.6%) off, and the first misses. 49 more measured values have no calculated one. A measured peak's assignment to a bonding is itself often inferred, and some were measured on another shell, as Ga's and Ge's 3d. Of the shifts in the first two groups, Si's 36 were 0.20 eV (10.8%) off; O's 12 were 0.50 eV (32.1%) off. As a test of the frozen core, HSE06's shifts between gas molecules were set against all-electron ΔSCF in PySCF: Cl 2p was, on average over 2 shifts, 0.04 eV (4%) too large; Si 2p was, on average over 5 shifts, 0.26 eV (12%) too large; O 1s was, on average over 15 shifts, 0.02 eV (1%) off. In r²SCAN, a cell of twice the area moved six shifts in three clean stacks by up to 0.04 eV (4% of a shift of 1 eV), and a 4 × 4 mesh of k-points by up to 0.01. A shift between two layers includes this model's interface dipole. Its error can only be judged from the band offsets, which have the functional's own error too. In our DFT code's HSE06 its barrier for holes from Si into amorphous SiO₂, as a mean over its interfaces, is 0.69 eV (15%) under the median of 4 laboratories' measurements. Over this study's defects the size checks average 0.02, 0.03 and 0.07 eV at charges 0, ±1 and ±2 (about 9, 3 and 6% of the initial-state changes), though far-reaching forms have none. At ±3 and ±4, where few have one, the correction for the defect's images averages 0.4 eV (25%). No higher charge has one, so those are the least sure. ", "conventions": "A shift is positive where the binding energy is higher, and counts from a layer's mean line in the clean stack: Si 2p from that of the Si and O 1s from that of the amorphous SiO₂. A mean line is that of the layer's regular inner atoms, with their mean initial state and the mean screening of up to three of them. A shift's initial-state part is that of the core's Kohn–Sham level in the ground state, and its final-state part is the rest, which comes from how the hole is screened. Each binding energy is calculated as a difference from the same line in a gas, and put on an absolute scale by the measured Cl 2p₃/₂ at 207.22 eV in HCl (as given in Jolly, Lawrence Berkeley Laboratory report LBL-2565, 1974, on an old scale that is probably about 0.2 eV low), Si 2p at 107.3 eV in SiH₄ (as given in Ozaki, arXiv:1607.05544, 2016) and O 1s at 539.9 eV in H₂O (as given in Huang, J. Chem. Theory Comput., 20, 7990, 2024). A shift uses no measured value. The valence edge of Si is its bulk's, at the layer's middle in the clean stack, in each functional's own bands, and a crystal's includes spin–orbit coupling. Its distance from this cell's last filled level is our DFT code's, with r²SCAN's for PBEsol. A measurement from the Fermi level is higher by that level's height over the edge. An IAO charge is an atom's charge in our DFT code's intrinsic atomic orbitals, in HSE06, without the hole. Atoms keep their numbers in the clean stack. A depth counts from the plane that divides two layers, which an interface's own atoms can lie on either side of. Both interfaces are Si(001) under SiO₂. Added atoms follow the last. A change is an atom's binding energy with the defect, less its own in the clean stack. Places in Å count from the defect's centre, with z across the layers.", "mean_lines_of_the_clean_stack": [{"line": "Si 2p", "layer": "Si", "inner_atoms": 72, "of_which_a_hole_counts_in_the_mean": 1, "shift_eV": "the zero", "Si 2p binding energy from the valence edge of Si, eV": {"HSE06": 99.15, "r²SCAN": 99.28, "PBEsol": 99.6}, "standard_deviation_of_their_initial_state_shifts_in_PBEsol_eV": 0.08, "slope_of_the_layer's_initial_state_shifts_along_z_in_PBEsol_eV_per_nm": -0.02, "part of the line that is screening by the other layers, in the continuum model, eV": 0.02}, {"line": "Si 2p", "layer": "amorphous SiO₂", "inner_atoms": 17, "of_which_a_hole_counts_in_the_mean": 3, "shift_eV": {"HSE06": 4.18, "r²SCAN": 4.29, "PBEsol": 3.9}, "Si 2p binding energy from the valence edge of Si, eV": {"HSE06": 103.33, "r²SCAN": 103.57, "PBEsol": 103.5}, "standard_deviation_of_their_initial_state_shifts_in_PBEsol_eV": 0.23, "slope_of_the_layer's_initial_state_shifts_along_z_in_PBEsol_eV_per_nm": 0.71, "part of the line that is screening by the other layers, in the continuum model, eV": -0.23}, {"line": "O 1s", "layer": "amorphous SiO₂", "inner_atoms": 27, "of_which_a_hole_counts_in_the_mean": 3, "shift_eV": "the zero", "O 1s binding energy from the valence edge of Si, eV": {"HSE06": 532.31, "r²SCAN": 532.62, "PBEsol": 532.79}, "standard_deviation_of_their_initial_state_shifts_in_PBEsol_eV": 0.16, "slope_of_the_layer's_initial_state_shifts_along_z_in_PBEsol_eV_per_nm": 0.71, "part of the line that is screening by the other layers, in the continuum model, eV": -0.23}], "the_same_atoms_in_the_clean_stack": [{"atom": "Si124", "place": "3.8 Å into the amorphous SiO₂ from interface 1", "bonds_angstrom": {"O177": 1.607, "O114": 1.61, "O157": 1.619, "O166": 1.637}, "iao_charge": 1.84, "Si 2p shift, eV": {"HSE06": 3.75, "r²SCAN": 3.86, "PBEsol": 3.48}, "parts_of_PBEsol's_shift_eV": {"initial_state": 1.06, "final_state": 2.42}}, {"atom": "O148", "place": "4.7 Å into the amorphous SiO₂ from interface 2", "bonds_angstrom": {"Si142": 1.615, "Si119": 1.625}, "bond_angles_degrees": [150], "iao_charge": -0.92, "O 1s shift, eV": {"HSE06": 0.26, "r²SCAN": 0.26, "PBEsol": 0.26}, "parts_of_PBEsol's_shift_eV": {"initial_state": 0.37, "final_state": -0.11}}], "with_the_defect": [{"charge": "0", "net_spin_moment_mu_B": 0, "Fermi levels at which our DFT code's HSE06 has it lowest of the charges that stayed at the defect, in eV over the valence edge of Si where that layer comes nearest, in a gap of 1.13 eV": [0.0, 1.13], "place": "5.5 Å into the amorphous SiO₂ from interface 1", "new_bonds_angstrom": {"Si124–Cl209": 2.03}, "atoms_with_a_hole": [{"atom": "Cl209", "which": "added", "place": "5.5 Å into the amorphous SiO₂ from interface 1", "bonds_angstrom": {"Si124": 2.029}, "iao_charge": -0.31, "Cl 2p₃/₂ binding energy from the valence edge of Si, eV": {"HSE06": 199.54, "r²SCAN": 199.82, "PBEsol": 199.94}}, {"atom": "Si124", "which": "bonded to the added Cl", "place": "3.7 Å into the amorphous SiO₂ from interface 1", "bonds_angstrom": {"O177": 1.606, "O157": 1.607, "O166": 1.623, "Cl209": 2.029}, "iao_charge": 1.69, "Si 2p shift, eV": {"HSE06": 4.19, "r²SCAN": 4.29, "PBEsol": 3.9}, "parts_of_PBEsol's_shift_eV": {"initial_state": 1.72, "final_state": 2.18}, "change_eV": {"HSE06": 0.44, "r²SCAN": 0.43, "PBEsol": 0.41}, "parts_of_PBEsol's_change_eV": {"initial_state": 0.66, "final_state": -0.25}}, {"atom": "O148", "which": "3.2 Å from the defect's centre", "place": "4.6 Å into the amorphous SiO₂ from interface 2", "bonds_angstrom": {"Si142": 1.599, "Si119": 1.603}, "bond_angles_degrees": [156], "iao_charge": -0.92, "O 1s shift, eV": {"HSE06": -0.13, "r²SCAN": -0.12, "PBEsol": -0.12}, "parts_of_PBEsol's_shift_eV": {"initial_state": -0.08, "final_state": -0.04}, "change_eV": {"HSE06": -0.38, "r²SCAN": -0.38, "PBEsol": -0.38}, "parts_of_PBEsol's_change_eV": {"initial_state": -0.45, "final_state": 0.07}}], "near_atoms_angstrom": {"Cl209": [0.0, 0.0, 0.0], "Si124": [0.28, 0.85, -1.82], "O177": [-0.84, 0.17, -2.76], "O157": [1.76, 0.51, -2.34], "O162": [-0.74, 0.29, 2.93], "O166": [0.05, 2.45, -1.82], "O148": [1.23, 1.93, 2.16], "O168": [1.95, 2.79, -0.15], "Si142": [0.54, 1.16, 3.38], "O192": [-0.83, -2.55, -2.58], "O158": [3.7, 0.07, -0.55], "Si138": [-1.52, -1.22, -3.22], "Si126": [0.81, 3.59, -0.95], "Si127": [3.22, -0.12, -2.08], "Si119": [2.41, 2.7, 1.38], "O150": [-3.05, -0.95, 2.2], "O149": [-3.67, -1.49, -0.24]}, "PBEsol's initial-state changes of the near atoms' lines, with no hole, eV": {"Si124 2p": 0.66, "O177 1s": 0.31, "O157 1s": 0.3, "O162 1s": -0.1, "O166 1s": 0.31, "O148 1s": -0.45, "O168 1s": -0.08, "Si142 2p": -0.19, "O192 1s": 0.12, "O158 1s": 0.04, "Si138 2p": 0.17, "Si126 2p": 0.09, "Si127 2p": 0.12, "Si119 2p": -0.2, "O150 1s": 0.0, "O149 1s": 0.05}}], "agreement_of_the_functionals_on_the_changes": {"margin": 0.1, "all methods": {"on_each_atom's_sign": {"agree": 2, "disagree": 0}, "on_each_pair's_order": {"agree": 1, "disagree": 0}}, "r²SCAN against HSE06": {"on_each_atom's_sign": {"agree": 2, "disagree": 0}, "on_each_pair's_order": {"agree": 1, "disagree": 0}, "mean_difference": -0.005, "mean_absolute_difference_as_percent_of_the_mean_size": 1.2, "mean_absolute_difference_in_changes_between_atoms_as_percent_of_their_mean_size": 1.2}, "PBEsol against HSE06": {"on_each_atom's_sign": {"agree": 2, "disagree": 0}, "on_each_pair's_order": {"agree": 1, "disagree": 0}, "mean_difference": -0.015, "mean_absolute_difference_as_percent_of_the_mean_size": 3.7, "mean_absolute_difference_in_changes_between_atoms_as_percent_of_their_mean_size": 3.7}}, "median minutes for one hole on 32 CPUs, with each functional starting from the last one's orbitals": {"PBEsol": 2.3, "r²SCAN": 3.3, "HSE06": 11.4}, "run_times": ["single points of the ground state in VASP, in PBEsol, then r²SCAN, then HSE06, 2 runs (207 to 208 atoms): 1,495 to 1,807 s each on 32 vCPUs (AMD EPYC).", "single points with a core hole in VASP, in PBEsol, then r²SCAN, then HSE06, 12 runs (207 to 208 atoms): 867 to 1,185 s each on 32 vCPUs (AMD EPYC, Intel Xeon)."]}